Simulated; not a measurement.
{"formula": "AgCuPdBr6", "space_group": "P4_2nm", "property": "relaxed structure and formation energy", "method": {"name": "r²SCAN+rVV10", "program": "dft", "known_error": "On compounds with a large volume per atom in our tests, it missed measured formation enthalpies by 0.06 eV per atom and volumes by 1.7% on average. Its competing phases and elements may have used any of our builds. Put on one zero, their energies agreed within 0.13 meV per atom in nine of ten, but about one magnetic run in fifty ended in another state."}, "notes": ["A learned potential took the relaxation's first steps, and DFT finished it. No distortion of lower symmetry was looked for, except any that an order of spins or orbitals brings, so the crystal may be unstable against one.", "The hull is built from a list of measured and predicted phases of these elements, in the same method. Most of those were relaxed by a learned potential and then loosely by DFT, which in a few left the potential's cell as it was.", "In our tests the cohesive energies of 22 transition metals missed by 0.4 eV per atom on average, and a compound carries its elements' errors in proportion.", "The states at the Fermi level are averaged over about 0.1 eV.", "A label such as Br1 counts that element's sites, in the structure's order.", "Our list of phases has no other structure of this formula, so none was compared.", "r²SCAN binds monovalent Cu in halides too weakly against divalent Cu and the metal, by 0.3 to 0.5 eV for each Cu atom in our tests against measurement. So it makes the real CuCl, CuBr and CuI unstable, and halides with less Cu too stable."], "caution": "Some of these results are doubtful; see the notes after them.", "structure": {"cell": {"a": 6.253, "c": 11.498}, "sites": [["Ag", "2a", 0, 0, 0], ["Cu", "2a", 0, 0, 0.3218], ["Pd", "2a", 0, 0, 0.6614], ["Br", "4c", 0.1842, 0.1842, 0.496], ["Br", "4c", 0.1989, 0.1989, 0.8178], ["Br", "4c", 0.204, 0.204, 0.1724]], "relaxed_in": "r²SCAN+rVV10", "before_relaxation": {"source": "a calculated one from the Alexandria database", "space_group": "P4_2nm", "cell": {"a": 6.867, "c": 11.198}, "sites": [["Ag", "2a", 0, 0, 0], ["Cu", "2a", 0, 0, 0.3228], ["Pd", "2a", 0, 0, 0.6568], ["Br", "4c", 0.1685, 0.1685, 0.4906], ["Br", "4c", 0.1776, 0.1776, 0.8154], ["Br", "4c", 0.1831, 0.1831, 0.1757]]}}, "values": {"formation_energy_eV_per_atom": -0.363, "energy_above_hull_meV_per_atom": 34, "cohesive_energy_eV_per_atom": 2.66, "band_gap_eV": 0.0, "states_at_fermi_level_per_eV_per_atom": 0.38, "unenhanced_sommerfeld_coefficient_mJ_per_K2_per_mol_of_atoms": 0.9, "density_g_per_cm3": 5.59, "volume_Å3_per_atom": 24.98, "magnetic_order": "none", "dimensions_of_bonding": 3, "is_polar": true, "nearest_neighbours_Å": {"Cu–Br": 2.49, "Pd–Br": 2.5, "Ag–Br": 2.68}, "neighbours": {"Ag": "6 Br (2 at 2.68, 2 at 2.74 and 2 at 2.79 Å) [AgBr₆ octahedron, angles 80 to 98°]", "Cu": "6 Br (2 at 2.49, 2 at 2.58 and 2 at 2.66 Å) [CuBr₆ octahedron, angles 78 to 94°]", "Pd": "6 Br (2 at 2.50, 2 at 2.52 and 2 at 2.62 Å) [PdBr₆ octahedron, angles 81 to 95°]", "Br1": "1 Pd at 2.50 Å, 1 Cu at 2.58 Å and 1 Ag at 2.79 Å", "Br2": "1 Pd at 2.52 Å, 1 Cu at 2.66 Å and 1 Ag at 2.74 Å", "Br3": "1 Cu at 2.49 Å, 1 Pd at 2.62 Å and 1 Ag at 2.68 Å"}, "shortest_distances_of_other_pairs_Å": {"Ag–Cu": 3.7, "Ag–Pd": 3.89, "Cu–Pd": 3.9}, "lowest_mixture_of_other_formulas": [{"formula": "Pd3Br8", "space_group": "P4_32_12", "share_of_atoms": 0.349, "formation_energy_eV_per_atom": -0.371, "structure_is_by_analogy": true}, {"formula": "CuBr2", "space_group": "C2/m", "share_of_atoms": 0.333, "formation_energy_eV_per_atom": -0.422, "structure_is_from": "the Materials Project"}, {"formula": "Ag5Br6", "space_group": "C2/m", "share_of_atoms": 0.175, "formation_energy_eV_per_atom": -0.418, "structure_is_from": "Alexandria"}, {"formula": "Ag2PdBr6", "space_group": "R-3", "share_of_atoms": 0.143, "formation_energy_eV_per_atom": -0.377, "structure_is_from": "our own calculations"}], "energy_above_that_mixture_meV_per_atom": 34}, "notes_on_the_results": {"notes": ["Through its 6 Br, Ag shares edges with 1 Cu and 1 Pd, and corners with 4 Cu and 4 Pd. Through its 6 Br, Cu shares edges with 1 Ag and 1 Pd, and corners with 4 Ag and 4 Pd. Through its 6 Br, Pd shares edges with 1 Ag and 1 Cu, and corners with 4 Ag and 4 Cu.", "The formation energy is relative to fcc Ag, fcc Cu, fcc Pd (ferromagnetic in r²SCAN+rVV10, unlike the real metal; the moments lower that metal by about 10 meV per Pd atom) and solid Br₂.", "No lower state came from starting with parallel or opposed spins. The relaxation ended with a net 0.07 μB in its cell of 18 atoms, which counts as only a trace, so the final run had no spin.", "In our runs, under 1% of the halogen-rich crystals that began from a measured structure were metals without moments. So the real crystal may distort, split its valences or take moments, and have a gap, though HSE06 seldom opened one in such a metal's own structure."]}, "run_times": {"relaxation_and_ground_state": ["The learned potential PET-MAD, first guess at the structure, which DFT may not use (18 atoms): 8 s on 4 vCPUs (AMD EPYC).", "r²SCAN+rVV10 single point, 3 runs (18 atoms): from 14 s (64 k-points, light settings) to 31 s (18 k-points, spin-polarised) on 4 vCPUs (Intel Xeon), summing to 65 s.", "r²SCAN+rVV10 single point, 14 runs: from 12 s (18 atoms, 75 k-points, spin-polarised, light settings) to 3.9 min (36 atoms, 32 k-points, spin-polarised, light settings) on 16 vCPUs (Intel Xeon), summing to 10 min.", "r²SCAN+rVV10 relaxation, 2 runs (18 atoms, 96 k-points, spin-polarised, 9 steps): 68 s to 1.7 min each on 16 vCPUs (Intel Xeon).", "r²SCAN+rVV10 single point with band energies (18 atoms, 100 k-points, bands at 78 k-points): 53 s on 16 vCPUs (Intel Xeon).", "Together these used 3.8 vCPU-hours."]}}